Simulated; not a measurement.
{"series": "Ions by the loss of Cp from ZrCp(NH2)ₙ, in the gas", "what_changes": "the number of NH2 ligands, n", "about": "These values are gathered from the members' own records, and the series may have further members that aren't given here. A pair of members is compared in the methods that have both. The methods disagree on it if two put it in opposite orders, each by more than any stated margin, and it's otherwise too close to tell if one is within that margin. Signs are counted likewise. A percentage is null where the mean size is within the margin. Agreement between methods doesn't show that they're right.", "quantities": [{"quantity": "the threshold at 0 K of dissociative attachment, with the electron on what is lost, in eV", "methods_and_checks": ["A threshold is the least energy that an electron has to bring for the parts at rest, with no barrier or resonance calculated, and a negative one means that the step gives out energy. Single points in PySCF, in a triple-zeta basis with diffuse functions (quadruple zeta for CCSD(T)), on ωB97X-D3(BJ) structures, with a shared spin–orbit shift and, unless the value is vertical, zero-point energy. A member may never have been made. Each ion has the lowest form that any start reached. Other isomers weren't searched for, and may lie lower. Thresholds of attachment aren't checked against measurements."], "members": [{"member": "e⁻ + ZrCp → Zr + Cp⁻", "note": "The doublet of ZrCp lies too close to its quartet to be sure of its spin. One determinant may give only part of the spin–orbit lowering of the free Zr, so thresholds that produce it may be too high.", "ωB97M-V": 2.2, "PBE0-D3(BJ)": 2.71, "r²SCAN-D4": 2.6, "B2GP-PLYP-D3(BJ)": 2.26, "CCSD(T)": 2.22}, {"member": "e⁻ + ZrCp(NH2) → Zr(NH2) + Cp⁻", "note": "The methods disagree on the spin of Zr(NH2): the quartet is lower in PBE0-D3(BJ) and r²SCAN-D4, by up to 0.06 eV. The relaxed Zr(NH2) is taken as the doublet in every method. In the reference determinant of B2GP-PLYP-D3(BJ), Zr(NH2) is a mixture of spins (⟨S²⟩ is 0.93, against 0.75 for a pure doublet), which makes B2GP-PLYP-D3(BJ) less sure.", "ωB97M-V": 2.66, "PBE0-D3(BJ)": 2.93, "r²SCAN-D4": 2.87, "B2GP-PLYP-D3(BJ)": 2.86, "CCSD(T)": 2.69}, {"member": "e⁻ + ZrCp(NH2)2 → Zr(NH2)2 + Cp⁻", "note": "The methods disagree on the spin of Zr(NH2)2: the triplet is lower in PBE0-D3(BJ) and r²SCAN-D4, by up to 0.05 eV. The relaxed Zr(NH2)2 is taken as the singlet in every method. In ωB97M-V, Zr(NH2)2 is a mixture of spins (⟨S²⟩ is 0.58, against 0.00 for a pure singlet), and no energy is corrected for that.", "ωB97M-V": 2.82, "PBE0-D3(BJ)": 2.8, "r²SCAN-D4": 2.74, "B2GP-PLYP-D3(BJ)": 2.95, "CCSD(T)": 2.88}, {"member": "e⁻ + ZrCp(NH2)3 → Zr(NH2)3 + Cp⁻", "ωB97M-V": 2.36, "PBE0-D3(BJ)": 2.25, "r²SCAN-D4": 2.19, "B2GP-PLYP-D3(BJ)": 2.45}], "agreement": {"margin": 0.05, "all methods": {"on_each_member's_sign": {"agree": 4, "disagree": 0}, "on_each_pair's_order": {"agree": 4, "disagree": 2}}, "PBE0-D3(BJ) against ωB97M-V": {"on_each_member's_sign": {"agree": 4, "disagree": 0}, "on_each_pair's_order": {"agree": 4, "disagree": 2}, "mean_difference": 0.162, "mean_absolute_difference_as_percent_of_the_mean_size": 9.1, "mean_absolute_difference_in_changes_between_members_as_percent_of_their_mean_size": 99.5}, "r²SCAN-D4 against ωB97M-V": {"on_each_member's_sign": {"agree": 4, "disagree": 0}, "on_each_pair's_order": {"agree": 4, "disagree": 2}, "mean_difference": 0.09, "mean_absolute_difference_as_percent_of_the_mean_size": 8.6, "mean_absolute_difference_in_changes_between_members_as_percent_of_their_mean_size": 92.6}, "B2GP-PLYP-D3(BJ) against ωB97M-V": {"on_each_member's_sign": {"agree": 4, "disagree": 0}, "on_each_pair's_order": {"agree": 6, "disagree": 0}, "mean_difference": 0.12, "mean_absolute_difference_as_percent_of_the_mean_size": 4.8, "mean_absolute_difference_in_changes_between_members_as_percent_of_their_mean_size": 21.3}, "CCSD(T) against ωB97M-V": {"on_each_member's_sign": {"agree": 3, "disagree": 0}, "on_each_pair's_order": {"agree": 3, "disagree": 0}, "mean_difference": 0.0367, "mean_absolute_difference_as_percent_of_the_mean_size": 1.4, "mean_absolute_difference_in_changes_between_members_as_percent_of_their_mean_size": 6.5}}}, {"quantity": "the threshold at 0 K of dissociative ionisation, in eV", "methods_and_checks": ["A threshold is the least energy that an electron has to bring for the parts at rest, with no barrier or resonance calculated, and a negative one means that the step gives out energy. Single points in PySCF, in a triple-zeta basis with diffuse functions (quadruple zeta for CCSD(T)), on ωB97X-D3(BJ) structures, with a shared spin–orbit shift and, unless the value is vertical, zero-point energy. A member may never have been made. Each ion has the lowest form that any start reached. Other isomers weren't searched for, and may lie lower. The check that follows covers only the members that are marked as within it. On 16 measured thresholds of dissociative ionisation (of halomethanes, three hydrides and three carbonyls), ωB97M-V is off by a mean of 0.25 eV (2.1%), which passes the limit of 3% that was set beforehand, as do its trends."], "members": [{"member": "e⁻ + ZrCp → Zr⁺ + Cp + 2 e⁻", "note": "The doublet of ZrCp lies too close to its quartet to be sure of its spin. One determinant may give only part of the spin–orbit lowering of the free Zr⁺, so thresholds that produce it may be too high.", "ωB97M-V": 10.54, "PBE0-D3(BJ)": 10.77, "r²SCAN-D4": 10.65, "B2GP-PLYP-D3(BJ)": 10.61, "CCSD(T)": 10.66}, {"member": "e⁻ + ZrCp(NH2) → Zr(NH2)⁺ + Cp + 2 e⁻", "ωB97M-V": 10.51, "PBE0-D3(BJ)": 10.54, "r²SCAN-D4": 10.44, "B2GP-PLYP-D3(BJ)": 10.7, "CCSD(T)": 10.73}, {"member": "e⁻ + ZrCp(NH2)2 → Zr(NH2)2⁺ + Cp + 2 e⁻", "ωB97M-V": 10.58, "PBE0-D3(BJ)": 10.46, "r²SCAN-D4": 10.34, "B2GP-PLYP-D3(BJ)": 10.7, "CCSD(T)": 10.74}, {"member": "e⁻ + ZrCp(NH2)3 → Zr(NH2)3⁺ + Cp + 2 e⁻", "ωB97M-V": 9.86, "PBE0-D3(BJ)": 9.71, "r²SCAN-D4": 9.63, "B2GP-PLYP-D3(BJ)": 10.02}], "agreement": {"margin": 0.05, "all methods": {"on_each_member's_sign": {"agree": 4, "disagree": 0}, "on_each_pair's_order": {"agree": 3, "disagree": 3}}, "PBE0-D3(BJ) against ωB97M-V": {"on_each_member's_sign": {"agree": 4, "disagree": 0}, "on_each_pair's_order": {"agree": 3, "disagree": 1, "too_close_to_tell": 2}, "mean_difference": -0.0025, "mean_absolute_difference_as_percent_of_the_mean_size": 1.3, "mean_absolute_difference_in_changes_between_members_as_percent_of_their_mean_size": 58.9}, "r²SCAN-D4 against ωB97M-V": {"on_each_member's_sign": {"agree": 4, "disagree": 0}, "on_each_pair's_order": {"agree": 3, "disagree": 1, "too_close_to_tell": 2}, "mean_difference": -0.107, "mean_absolute_difference_as_percent_of_the_mean_size": 1.6, "mean_absolute_difference_in_changes_between_members_as_percent_of_their_mean_size": 55.3}, "B2GP-PLYP-D3(BJ) against ωB97M-V": {"on_each_member's_sign": {"agree": 4, "disagree": 0}, "on_each_pair's_order": {"agree": 3, "disagree": 0, "too_close_to_tell": 3}, "mean_difference": 0.135, "mean_absolute_difference_as_percent_of_the_mean_size": 1.3, "mean_absolute_difference_in_changes_between_members_as_percent_of_their_mean_size": 18.3}, "CCSD(T) against ωB97M-V": {"on_each_member's_sign": {"agree": 3, "disagree": 0}, "on_each_pair's_order": {"agree": 0, "disagree": 0, "too_close_to_tell": 3}, "mean_difference": 0.167, "mean_absolute_difference_as_percent_of_the_mean_size": 1.6, "mean_absolute_difference_in_changes_between_members_as_percent_of_their_mean_size": null}}}, {"quantity": "the threshold at 0 K of dissociative attachment, with the electron on what remains, in eV", "methods_and_checks": ["A threshold is the least energy that an electron has to bring for the parts at rest, with no barrier or resonance calculated, and a negative one means that the step gives out energy. Single points in PySCF, in a triple-zeta basis with diffuse functions (quadruple zeta for CCSD(T)), on ωB97X-D3(BJ) structures, with a shared spin–orbit shift and, unless the value is vertical, zero-point energy. A member may never have been made. Each ion has the lowest form that any start reached. Other isomers weren't searched for, and may lie lower. Thresholds of attachment aren't checked against measurements."], "members": [{"member": "e⁻ + ZrCp → Zr⁻ + Cp", "note": "The doublet of ZrCp lies too close to its quartet to be sure of its spin. One determinant may give only part of the spin–orbit lowering of the free Zr⁻, so thresholds that produce it may be too high.", "ωB97M-V": 3.69, "PBE0-D3(BJ)": 3.84, "r²SCAN-D4": 3.62, "B2GP-PLYP-D3(BJ)": 3.9, "CCSD(T)": 3.72}, {"member": "e⁻ + ZrCp(NH2) → Zr(NH2)⁻ + Cp", "note": "In the reference determinant of B2GP-PLYP-D3(BJ), Zr(NH2)⁻ is a mixture of spins (⟨S²⟩ is 2.16, against 2.00 for a pure triplet), which makes B2GP-PLYP-D3(BJ) less sure.", "ωB97M-V": 4.02, "PBE0-D3(BJ)": 4.08, "r²SCAN-D4": 3.98, "B2GP-PLYP-D3(BJ)": 4.3, "CCSD(T)": 4.05}, {"member": "e⁻ + ZrCp(NH2)2 → Zr(NH2)2⁻ + Cp", "note": "In the reference determinant of B2GP-PLYP-D3(BJ), Zr(NH2)2⁻ is a mixture of spins (⟨S²⟩ is 0.95, against 0.75 for a pure doublet), which makes B2GP-PLYP-D3(BJ) less sure.", "ωB97M-V": 4.11, "PBE0-D3(BJ)": 4.08, "r²SCAN-D4": 4.02, "B2GP-PLYP-D3(BJ)": 4.28, "CCSD(T)": 4.07}, {"member": "e⁻ + ZrCp(NH2)3 → Zr(NH2)3⁻ + Cp", "ωB97M-V": 4.06, "PBE0-D3(BJ)": 3.96, "r²SCAN-D4": 3.89, "B2GP-PLYP-D3(BJ)": 4.08}], "agreement": {"margin": 0.05, "all methods": {"on_each_member's_sign": {"agree": 4, "disagree": 0}, "on_each_pair's_order": {"agree": 3, "disagree": 0, "too_close_to_tell": 3}}, "PBE0-D3(BJ) against ωB97M-V": {"on_each_member's_sign": {"agree": 4, "disagree": 0}, "on_each_pair's_order": {"agree": 3, "disagree": 0, "too_close_to_tell": 3}, "mean_difference": 0.02, "mean_absolute_difference_as_percent_of_the_mean_size": 2.1, "mean_absolute_difference_in_changes_between_members_as_percent_of_their_mean_size": 64.6}, "r²SCAN-D4 against ωB97M-V": {"on_each_member's_sign": {"agree": 4, "disagree": 0}, "on_each_pair's_order": {"agree": 3, "disagree": 0, "too_close_to_tell": 3}, "mean_difference": -0.0925, "mean_absolute_difference_as_percent_of_the_mean_size": 2.3, "mean_absolute_difference_in_changes_between_members_as_percent_of_their_mean_size": 31.5}, "B2GP-PLYP-D3(BJ) against ωB97M-V": {"on_each_member's_sign": {"agree": 4, "disagree": 0}, "on_each_pair's_order": {"agree": 3, "disagree": 0, "too_close_to_tell": 3}, "mean_difference": 0.17, "mean_absolute_difference_as_percent_of_the_mean_size": 4.3, "mean_absolute_difference_in_changes_between_members_as_percent_of_their_mean_size": 63.1}, "CCSD(T) against ωB97M-V": {"on_each_member's_sign": {"agree": 3, "disagree": 0}, "on_each_pair's_order": {"agree": 2, "disagree": 0, "too_close_to_tell": 1}, "mean_difference": 0.00667, "mean_absolute_difference_as_percent_of_the_mean_size": 0.8, "mean_absolute_difference_in_changes_between_members_as_percent_of_their_mean_size": 16.7}}}]}